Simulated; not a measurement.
{"formula": "Er2Mn2O7", "space_group": "Fd-3m", "property": "lattice thermal conductivity", "of": {"temperature_K": 300}, "method": {"name": "the phonons' Boltzmann equation with three-phonon, four-phonon and isotope scattering but none by spins, and wave-like tunnelling between branches, on forces from r²SCAN+U", "program": "Our DFT code, phono3py 4.13 and FourPhonon 1.3, with our own scripts for the force constants", "known_error": "In our test of r²SCAN near 300 K on 44 crystals that are bonded in three dimensions, it lay typically 13% above single crystals' measured values and 50% above polycrystals', and one in ten was off by a factor of 2. None of those was a metal or a magnet, or held hydrogen."}, "notes": ["The conductivity is a mean over directions, for the perfect lattice as it is at 0 K, whether or not that survives to this temperature.", "The force constants were fitted to the forces in 32 randomly displaced supercells, with Born charges found by perturbation theory in our DFT code with PBEsol+U, on the crystal as relaxed in that, with a U of 3.9 eV on Mn.", "The forces are those of the ferromagnetic state that was calculated, at 0 K. Heat that the spins carry is left out, and so is their scattering of phonons. That scattering would lower the lattice's part, above all where the spins are disordered. In our test at 300 K, MnF₂, MnO and MnTe, and NiO and Fe₂O₃ with a U, came out at 0.7 to 1.4 times their measured conductivities, but Cr₂O₃ at 3.4 times.", "The strongest bonds set the cubic forces' share, which says little of a loosely held atom.", "The carriers' medians are weighted by the heat that each mode carries, and that of the free path needn't be the product of the other two. These medians follow whichever modes still carry the heat, so more scattering can raise them.", "Branches are counted from the lowest at each wavevector.", "The phonons' mesh has 343 wavevectors, and a listed mode's share of the heat is that of all its equivalent wavevectors together. The modes nearest Γ also stand for the longer waves that the mesh misses, so their shares, and those of the lowest frequencies, depend on the mesh. The four-phonon rates are sampled at random, so the lifetime and share of a mode that is scattered mostly that way can be far off.", "Tunnelling between branches is in the conductivity, and is left out of the shares of the heat and of the medians.", "The 4f levels of Er, which scatter phonons and hold heat in a real crystal, are left out.", "The heat capacity and the diffusivity too are the vibrations' alone.", "Wavevectors q are in the reciprocal axes of the conventional cell.", "Our tests of these vibrations against measurement had no crystal with a partly filled 4f shell in the core.", "The remaining notes are on the crystal's structure and ground state.", "Er is calculated as trivalent, with its 4f electrons held in the core, so their moment and levels are left out. Its PAW file is pslibrary's, regenerated with an added f projector that was set by agreement with VASP.", "In our tests on oxides, the gap in r²SCAN with a U missed measured ones by 0.5 eV on average, and was about as often too wide as too narrow.", "r²SCAN+U can choose the wrong magnetic order, or give one to a crystal that really has none."], "values": {"conductivity_W_per_m_K": 4.9, "isotopically_pure_conductivity_W_per_m_K": 4.9, "conductivity_in_100_nm_grains_W_per_m_K": 3.1, "frequency_below_which_heat_is_carried_in_100_nm_grains_cm-1": {"50%": 85, "90%": 350}, "percent_of_heat_by_the_lowest_three_branches_in_100_nm_grains": 30, "lattice_thermal_diffusivity_mm2_per_s": 1.7, "isochoric_heat_capacity_MJ_per_m3_K": 2.85, "heat_carriers": {"median_free_path_nm": 57, "median_speed_km_per_s": 3.6, "median_lifetime_ps": 12, "percent_of_heat_capacity_that_carries_half_the_heat": 0.25}, "frequency_below_which_heat_is_carried_cm-1": {"50%": 64, "90%": 251}, "percent_of_heat_by_frequency_cm-1": {"0 to 50": 30, "50 to 100": 46, "100 to 150": 4, "150 to 200": 6, "200 to 250": 5, "250 to 300": 2, "300 to 350": 2, "350 to 400": 2, "over 400": 4}, "percent_of_heat_by_branch": {"1": 18, "2": 17, "3": 3, "4": 11, "5": 2, "6": 26, "7 to 66": 24}, "modes_that_carry_the_most_heat": [{"branch": 6, "at": "q = (2/7, 0, 0)", "equivalent_wavevectors": 6, "frequency_cm-1": 64, "speed_km_per_s": 5.9, "lifetime_ps": 41, "percent_of_heat": 17.0}, {"branch": 1, "at": "q = (1/7, 1/7, 1/7)", "equivalent_wavevectors": 8, "frequency_cm-1": 32, "speed_km_per_s": 3.6, "lifetime_ps": 47, "percent_of_heat": 10.3}, {"branch": 2, "at": "q = (1/7, 1/7, 1/7)", "equivalent_wavevectors": 8, "frequency_cm-1": 32, "speed_km_per_s": 3.6, "lifetime_ps": 47, "percent_of_heat": 10.3}, {"branch": 4, "at": "q = (1/7, 1/7, 1/7)", "equivalent_wavevectors": 8, "frequency_cm-1": 57, "speed_km_per_s": 6.3, "lifetime_ps": 12, "percent_of_heat": 8.4}, {"branch": 1, "at": "q = (2/7, 2/7, 0)", "equivalent_wavevectors": 12, "frequency_cm-1": 49, "speed_km_per_s": 2.8, "lifetime_ps": 33, "percent_of_heat": 5.3}, {"branch": 6, "at": "q = (2/7, 2/7, 0)", "equivalent_wavevectors": 12, "frequency_cm-1": 87, "speed_km_per_s": 4.9, "lifetime_ps": 11, "percent_of_heat": 5.2}, {"branch": 6, "at": "q = (3/7, 1/7, 1/7)", "equivalent_wavevectors": 24, "frequency_cm-1": 97, "speed_km_per_s": 4.0, "lifetime_ps": 4.6, "percent_of_heat": 2.6}, {"branch": 2, "at": "q = (3/7, 1/7, 1/7)", "equivalent_wavevectors": 24, "frequency_cm-1": 57, "speed_km_per_s": 2.5, "lifetime_ps": 9.4, "percent_of_heat": 2.2}], "heat_capacity_weighted_anharmonic_linewidth_percent_of_frequency": 2.5, "cubic_forces_at_classical_thermal_displacements_percent_of_harmonic": 13, "four_phonon_percent_of_heat_carrying_phonons_scattering": 16, "tunnelling_percent_of_conductivity": 11}, "structure": {"origin_choice": 2, "cell": {"a": 9.847}, "sites": [["Er", "16c", 0, 0, 0], ["Mn", "16d", 0.5, 0.5, 0.5], ["O", "8a", 0.125, 0.125, 0.125], ["O", "48f", 0.4202, 0.125, 0.125]], "relaxed_in": "r²SCAN+U (U = 1.7 eV on Mn)", "starting_structure": "a measured one from the Crystallography Open Database"}, "ground_state": {"method": "r²SCAN+U", "program": "our DFT code", "energy_above_hull_meV_per_atom": 0, "magnetic_order_without_4f_moments": "ferromagnetic"}, "notes_on_the_results": {"notes": ["The conductivity would be 24% higher without four-phonon scattering, and unchanged in the relaxation-time approximation.", "Our own correction for the longest sound waves, which phono3py's mesh samples poorly, gives 19% of the conductivity.", "The grains' walls are taken to scatter every phonon. The conductivity in grains includes 0.55 W/(m K) of tunnelling, which was calculated again with the walls' scattering added to the modes' widths.", "Tunnelling isn't calculated again for the mean values without four-phonon scattering and with one isotope of each element, but is held at 0.55 W/(m K).", "By the fitted force constants, the lowest optical mode at Γ is 54 cm⁻¹, with 100% of its kinetic energy on Er; and the lowest mode of the waves that double the cell, at L, is 54 cm⁻¹, moving the atoms mostly across the wavevector, with 100% of its kinetic energy on Er. A mode can be low because its atoms are heavy, so these shares needn't show which atom is held most loosely.", "A separate calculation of its harmonic spectrum, by frozen waves, found no imaginary mode at its own wavevectors."]}, "run_times": {"this_property": ["Drawing of randomly displaced supercells: 1 s on 4 vCPUs (AMD EPYC).", "Our DFT code, r²SCAN+U single point, 36 runs (spin-polarised): from 21 s (66 atoms, 9 k-points) to 1.9 min (110 atoms, 16 k-points) on 16 vCPUs (AMD EPYC), summing to 32 min.", "Our DFT code, PBEsol+U single point, 2 runs (22 atoms, spin-polarised): 24 s (4×4×4 k-mesh) and 31 s (6×6×6 k-mesh) on 4 vCPUs (AMD EPYC).", "Our DFT code, PBEsol+U relaxation (22 atoms, 4×4×4 k-mesh, spin-polarised, 5 steps): 65 s on 4 vCPUs (AMD EPYC).", "Our DFT code, PBEsol+U single point with band energies (22 atoms, 6×6×6 k-mesh, bands at 20 k-points, spin-polarised): 13 s on 16 vCPUs (AMD EPYC).", "Our DFT code, PBEsol+U single point with band energies (22 atoms, 6×6×6 k-mesh, bands at 5 k-points, spin-polarised): 35 s on 4 vCPUs (AMD EPYC).", "Our DFT code, PBEsol+U DFPT permittivity and Born charges with their ground state (22 atoms, 5×5×5 k-mesh, 6×6×6 k-mesh for the field's response in a reduced basis, spin-polarised): 2.9 min on 16 vCPUs (AMD EPYC).", "phono3py and FourPhonon, phonon Boltzmann transport with three-phonon scattering and randomly sampled four-phonon processes, after a fit of force constants to given forces (22 atoms, 343 three-phonon q-points): 72 s on 16 vCPUs (AMD EPYC).", "Together these used 9.8 vCPU-hours."]}}